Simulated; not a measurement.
{"series": "Pd on Hf's site in different crystals", "what_changes": "the host, in order of its band gap", "about": "These values are gathered from the members' own records, and the series may have further members that aren't given here. A pair of members is compared in the methods that have both. The methods disagree on it if two put it in opposite orders, each by more than any stated margin, and it's otherwise too close to tell if one is within that margin. Signs are counted likewise. A percentage is null where the mean size is within the margin. Agreement between methods doesn't show that they're right.", "quantities": [{"quantity": "the donor level, at which it stops being positive, in eV below the conduction-band bottom", "methods_and_checks": ["Each member is one guest atom in a supercell at one k-point, corrected for the cell's size, and usually by a larger cell in r²SCAN, which in narrow gaps has four. With VASP its structures were searched for in PBEsol and relaxed in r²SCAN, with rVV10 where that is named. The hybrids HSE06 and DD-RSH-CAM, in our DFT code, start mainly from those and from each other's, and r²SCAN's levels are set against HSE06's band edges, so the three aren't independent. Spin–orbit coupling is left out. Where an element has several sites, members may be on different ones. A value that isn't settled is left out, and the members' own records have further doubts. On 104 measured levels r²SCAN was 14% of the gap off on average, which passed our mark. It missed on 3d metals on a site and in Ge. On 105 measured levels HSE06 was 13% of the gap off on average, which passed our mark. It missed on 3d metals on a site, on interstitials and in Ge. On 98 measured levels DD-RSH-CAM was 16% of the gap off on average, which passed our mark. It missed on 3d metals on a site, on interstitials, in Ge, on single acceptors, on interstitial hydrogen and on 3d metals. The tests of the method as it's run here weren't blind: the calculation, and our rules for which values count, were refined after results on those cases had been seen, though nothing was fitted to them. In earlier blind tests against measurement, all three passed our mark on hydrogen and missed it on single donors, and r²SCAN passed it on 3d metals and missed it on single acceptors. A level in the gap is never negative, so the tally of signs says nothing here."], "members": [{"member": "HfS2 (P-3m1)", "note": "None is counted, though there may be one, in each method."}, {"member": "HfZrO4 (Cmmm)", "note": "None is counted, though there may be one, in each method."}, {"member": "HfZrO4 (P-1)", "note": "None is counted, though there may be one, in each method."}, {"member": "HfZrO4 (P2_1)", "r²SCAN": 4.83, "HSE06": 4.9, "DD-RSH-CAM": 5.03}, {"member": "HfO2 (P2_1/c)", "note": "None is counted, though there may be one, in each method. It was also given starting structures that our other runs suggested, which other members may have lacked."}, {"member": "HfO2 (Pca2_1)", "r²SCAN": 5.27, "HSE06": 5.3, "DD-RSH-CAM": 5.45}], "agreement": {"margin": 0.05, "all methods": {"on_each_member's_sign": {"agree": 2, "disagree": 0}, "on_each_pair's_order": {"agree": 1, "disagree": 0}}, "HSE06 against r²SCAN": {"on_each_member's_sign": {"agree": 2, "disagree": 0}, "on_each_pair's_order": {"agree": 1, "disagree": 0}, "mean_difference": 0.05, "mean_absolute_difference_as_percent_of_the_mean_size": 1.0, "mean_absolute_difference_in_changes_between_members_as_percent_of_their_mean_size": 9.1}, "DD-RSH-CAM against r²SCAN": {"on_each_member's_sign": {"agree": 2, "disagree": 0}, "on_each_pair's_order": {"agree": 1, "disagree": 0}, "mean_difference": 0.19, "mean_absolute_difference_as_percent_of_the_mean_size": 3.8, "mean_absolute_difference_in_changes_between_members_as_percent_of_their_mean_size": 4.5}}}, {"quantity": "the acceptor level, at which it turns negative, in eV above the valence-band top", "methods_and_checks": ["Each member is one guest atom in a supercell at one k-point, corrected for the cell's size, and usually by a larger cell in r²SCAN, which in narrow gaps has four. With VASP its structures were searched for in PBEsol and relaxed in r²SCAN, with rVV10 where that is named. The hybrids HSE06 and DD-RSH-CAM, in our DFT code, start mainly from those and from each other's, and r²SCAN's levels are set against HSE06's band edges, so the three aren't independent. Spin–orbit coupling is left out. Where an element has several sites, members may be on different ones. A value that isn't settled is left out, and the members' own records have further doubts. On 104 measured levels r²SCAN was 14% of the gap off on average, which passed our mark. It missed on 3d metals on a site and in Ge. On 105 measured levels HSE06 was 13% of the gap off on average, which passed our mark. It missed on 3d metals on a site, on interstitials and in Ge. On 98 measured levels DD-RSH-CAM was 16% of the gap off on average, which passed our mark. It missed on 3d metals on a site, on interstitials, in Ge, on single acceptors, on interstitial hydrogen and on 3d metals. The tests of the method as it's run here weren't blind: the calculation, and our rules for which values count, were refined after results on those cases had been seen, though nothing was fitted to them. In earlier blind tests against measurement, all three passed our mark on hydrogen and missed it on single donors, and r²SCAN passed it on 3d metals and missed it on single acceptors. A level in the gap is never negative, so the tally of signs says nothing here."], "members": [{"member": "HfS2 (P-3m1)", "r²SCAN+rVV10": 1.21, "HSE06": 1.19, "DD-RSH-CAM": 1.21}, {"member": "HfZrO4 (Cmmm)", "r²SCAN": 2.37, "HSE06": 2.25, "DD-RSH-CAM": 2.63}, {"member": "HfZrO4 (P-1)", "r²SCAN": 2.44, "HSE06": 2.29, "DD-RSH-CAM": 2.62}, {"member": "HfZrO4 (P2_1)", "r²SCAN": 2.12, "HSE06": 1.99, "DD-RSH-CAM": 2.39}, {"member": "HfO2 (P2_1/c)", "note": "It was also given starting structures that our other runs suggested, which other members may have lacked.", "r²SCAN": 2.41, "HSE06": 2.33, "DD-RSH-CAM": 2.7}, {"member": "HfO2 (Pca2_1)", "r²SCAN": 2.1, "HSE06": 1.96, "DD-RSH-CAM": 2.38}], "agreement": {"margin": 0.05, "all methods": {"on_each_member's_sign": {"agree": 6, "disagree": 0}, "on_each_pair's_order": {"agree": 11, "disagree": 0, "too_close_to_tell": 4}}, "DD-RSH-CAM against HSE06": {"on_each_member's_sign": {"agree": 6, "disagree": 0}, "on_each_pair's_order": {"agree": 12, "disagree": 0, "too_close_to_tell": 3}, "mean_difference": 0.32, "mean_absolute_difference_as_percent_of_the_mean_size": 16.0, "mean_absolute_difference_in_changes_between_members_as_percent_of_their_mean_size": 31.9}, "r²SCAN against HSE06": {"on_each_member's_sign": {"agree": 5, "disagree": 0}, "on_each_pair's_order": {"agree": 6, "disagree": 0, "too_close_to_tell": 4}, "mean_difference": 0.124, "mean_absolute_difference_as_percent_of_the_mean_size": 5.7, "mean_absolute_difference_in_changes_between_members_as_percent_of_their_mean_size": 15.4}}}, {"quantity": "formation energy from the elements at 0 K, with the Fermi level in mid-gap, in eV", "methods_and_checks": ["The guest comes from its element at 0 K, and any atom that it replaces returns to its own, so no compound limits their chemical potentials. The Fermi level is in the middle of HSE06's gap, and each method has its own lowest charge there. The elements have r²SCAN's structures and magnetic orders in each method, but for weak moments and moves worth under 0.05 eV, and any change that r²SCAN found in a larger supercell is added in each. Unless it's noted otherwise, the r²SCAN and rev-vdW-DF2 values are VASP's, shifted by our DFT code's difference from it on single points in r²SCAN. The HSE06 value comes from the same code and supercells as its levels, with no dispersion forces. The rev-vdW-DF2 value comes from single points in VASP on r²SCAN's structures and spins, at each charge within 0.5 eV of the lowest in r²SCAN. HSE06's and rev-vdW-DF2's formation energies haven't been checked against measurements."], "members": [{"member": "HfS2 (P-3m1)", "note": "HSE06's value rests on elemental Hf and Pd, and a hybrid is poorly suited to a metal with partly filled d bands.", "r²SCAN+rVV10": 5.37, "HSE06": 5.22, "rev-vdW-DF2": 4.85}, {"member": "HfZrO4 (Cmmm)", "note": "The charge in mid-gap is −2 in r²SCAN, −2 in HSE06, −1 in rev-vdW-DF2. HSE06's value rests on elemental Hf and Pd, and a hybrid is poorly suited to a metal with partly filled d bands. The shift of VASP's values is 0.21 eV downwards.", "r²SCAN": 10.24, "HSE06": 10.01, "rev-vdW-DF2": 9.9}, {"member": "HfZrO4 (P-1)", "note": "HSE06's value rests on elemental Hf and Pd, and a hybrid is poorly suited to a metal with partly filled d bands.", "r²SCAN": 10.74, "HSE06": 10.45, "rev-vdW-DF2": 10.24}, {"member": "HfZrO4 (P2_1)", "note": "The charge in mid-gap is −1 in r²SCAN, −2 in HSE06, −2 in rev-vdW-DF2. HSE06's value rests on elemental Hf and Pd, and a hybrid is poorly suited to a metal with partly filled d bands. The shift of VASP's values is 0.22 eV downwards.", "r²SCAN": 10.36, "HSE06": 10.19, "rev-vdW-DF2": 9.83}, {"member": "HfO2 (P2_1/c)", "note": "HSE06's value rests on elemental Hf and Pd, and a hybrid is poorly suited to a metal with partly filled d bands. It was also given starting structures that our other runs suggested, which other members may have lacked.", "r²SCAN": 10.51, "HSE06": 10.3, "rev-vdW-DF2": 10.11}, {"member": "HfO2 (Pca2_1)", "note": "The charge in mid-gap is −2 in r²SCAN, −2 in HSE06, −1 in rev-vdW-DF2. HSE06's value rests on elemental Hf and Pd, and a hybrid is poorly suited to a metal with partly filled d bands.", "r²SCAN": 10.1, "HSE06": 9.95, "rev-vdW-DF2": 9.9}], "agreement": {"margin": 0.1, "all methods": {"on_each_member's_sign": {"agree": 6, "disagree": 0}, "on_each_pair's_order": {"agree": 12, "disagree": 0, "too_close_to_tell": 3}}, "rev-vdW-DF2 against HSE06": {"on_each_member's_sign": {"agree": 6, "disagree": 0}, "on_each_pair's_order": {"agree": 12, "disagree": 0, "too_close_to_tell": 3}, "mean_difference": -0.215, "mean_absolute_difference_as_percent_of_the_mean_size": 2.3, "mean_absolute_difference_in_changes_between_members_as_percent_of_their_mean_size": 8.7}, "r²SCAN against HSE06": {"on_each_member's_sign": {"agree": 5, "disagree": 0}, "on_each_pair's_order": {"agree": 9, "disagree": 0, "too_close_to_tell": 1}, "mean_difference": 0.21, "mean_absolute_difference_as_percent_of_the_mean_size": 2.1, "mean_absolute_difference_in_changes_between_members_as_percent_of_their_mean_size": 26.4}}}]}